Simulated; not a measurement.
{"material": "amorphous Ba₀.₆In₀.₄O₁.₂ on 4H-SiC", "family": "amorphous insulators on GaN and silicon carbide", "design": {"channel": "4H-SiC", "host": "Ba", "guest": "In", "share": 0.4, "nitrogen": 0}, "what": "one periodic stack of amorphous Ba₀.₆In₀.₄O₁.₂ and 4H-SiC(0001), with two interfaces", "formula": "Ba24In16C120H24O60Si120", "method": "Quenched from the melt with the learned potential PET-MAD, and partly relaxed in r²SCAN with the channel's inner planes held. The barriers use this stack's line-up, HSE06 edges for the channel, and dielectric-dependent PBE0 edges for the vibrating glass. The channel is two mirrored halves, whose backs are capped with hydrogen and face each other across a gap.", "check_against_measurements": {"summary": "Barriers for holes were compared with 18 photoemission values from three groups, mostly of simple oxides on GaN. A change of insulator within one group's values was 0.63 eV off, against 1.03 eV for predicting no change, but among the metal oxides alone it was hardly better than predicting no change. Barriers for electrons failed the same check (1.6 eV off, no better than no change), and oxynitrides, the interface's own dipole and the other properties are unchecked.", "properties": {"barrier for holes": {"bar": "missed, with an error in a change of 0.63 eV, where 0.5 was allowed and predicting no change gives 1.03", "least_change_taken_as_resolved": "0.65 eV"}}, "failed": {"barrier for electrons": "an error in a change of 1.63 eV, against a bar of 0.50 and 1.60 for predicting no change"}}, "known_limit": "Against 12 measured cases on GaN and SiC, ten of this method's conduction edges were within about 0.8 eV, as often high as low. MgO's was about 3 eV too low, and that of an oxide of Al and Ti 1.5 eV too high. So a change in the barrier for electrons between insulators was no better than predicting none.", "caveats": ["By our own rule, a cell is partly crystallised if its cations' strongest Bragg peak is over half a perfect crystal's. Glassy ones have 0.15 to 0.4 of it, and some lie between.", "The hybrid's gaps of these glasses can miss those of real films by about 2 eV either way. Silica's is 9.9 eV against a measured 8.9 (Afanas'ev and Stesmans, 2000), and MgO's barriers on GaN are 2.3 eV for holes and 0.1 for electrons, against a measured 1.2 and 2.8 (Supardan and colleagues, 2019)."], "quench_ps": 13.8, "partly_crystallised": false, "strongest_bragg_peak_of_the_cations": 0.316, "barriers_ev": {"electrons": -1.737, "holes": 2.309}, "r2scan_gap_at_one_k_point_ev": 0.712, "largest_force_left_ev_angstrom": 0.075, "structure_from_learned_potential": {"lattice_angstrom": [[9.228, 5.328, 0.0], [-9.228, 5.328, 0.0], [0.0, 0.0, 49.632]], "sites_fractional": [["Si", 0.9991, 0.4987, 0.554], ["Si", 0.1684, 0.8275, 0.5542], ["Si", 0.0002, 0.0016, 0.5532], ["Si", 0.1658, 0.3332, 0.5536], ["Si", 0.3341, 0.6657, 0.5526], ["Si", 0.3323, 0.1664, 0.5523], ["Si", 0.4992, 0.4995, 0.5523], ["Si", 0.671, 0.843, 0.5536], ["Si", 0.4995, 0.9986, 0.5406], ["Si", 0.661, 0.3318, 0.5528], ["Si", 0.8332, 0.6694, 0.5554], ["Si", 0.8308, 0.1681, 0.5524], ["C", 0.1664, 0.6638, 0.54], ["C", 0.3308, 0.9978, 0.5394], ["C", 0.1672, 0.1675, 0.5397], ["C", 0.3326, 0.4998, 0.5397], ["C", 0.4998, 0.8312, 0.5386], ["C", 0.4977, 0.3326, 0.539], ["C", 0.6673, 0.6706, 0.5409], ["C", 0.8349, 0.0034, 0.5392], ["C", 0.6652, 0.1678, 0.5381], ["C", 0.8318, 0.4996, 0.5411], ["C", 0.0029, 0.8331, 0.5411], ["C", 0.9995, 0.3339, 0.5402], ["Si", 0.1654, 0.6652, 0.502], ["Si", 0.3308, 0.9995, 0.5006], ["Si", 0.1666, 0.1675, 0.5019], ["Si", 0.3325, 0.4993, 0.5019], ["Si", 0.5002, 0.8312, 0.5004], ["Si", 0.4995, 0.3339, 0.5015], ["Si", 0.6677, 0.6677, 0.5025], ["Si", 0.8343, 0.0005, 0.5018], ["Si", 0.6681, 0.1685, 0.5002], ["Si", 0.8332, 0.5007, 0.5026], ["Si", 0.9999, 0.8324, 0.5026], ["Si", 0.0006, 0.3336, 0.5021], ["C", 0.1667, 0.5, 0.4888], ["C", 0.3333, 0.8333, 0.4888], ["C", 0.1667, 1.0, 0.4888], ["C", 0.3333, 0.3333, 0.4888], ["C", 0.5, 0.6667, 0.4888], ["C", 0.5, 0.1667, 0.4888], ["C", 0.6667, 0.5, 0.4888], ["C", 0.8333, 0.8333, 0.4888], ["C", 0.6667, 1.0, 0.4888], ["C", 0.8333, 0.3333, 0.4888], ["C", 0.0, 0.6667, 0.4888], ["C", 0.0, 0.1667, 0.4888], ["Si", 0.1667, 0.5, 0.4507], ["Si", 0.3333, 0.8333, 0.4507], ["Si", 0.1667, 1.0, 0.4507], ["Si", 0.3333, 0.3333, 0.4507], ["Si", 0.5, 0.6667, 0.4507], ["Si", 0.5, 0.1667, 0.4507], ["Si", 0.6667, 0.5, 0.4507], ["Si", 0.8333, 0.8333, 0.4507], ["Si", 0.6667, 1.0, 0.4507], ["Si", 0.8333, 0.3333, 0.4507], ["Si", 0.0, 0.6667, 0.4507], ["Si", 0.0, 0.1667, 0.4507], ["C", 0.1667, 0.6667, 0.438], ["C", 0.3333, 0.0, 0.438], ["C", 0.1667, 0.1667, 0.438], ["C", 0.3333, 0.5, 0.438], ["C", 0.5, 0.8333, 0.438], ["C", 0.5, 0.3333, 0.438], ["C", 0.6667, 0.6667, 0.438], ["C", 0.8333, 0.0, 0.438], ["C", 0.6667, 0.1667, 0.438], ["C", 0.8333, 0.5, 0.438], ["C", 0.0, 0.8333, 0.438], ["C", 0.0, 0.3333, 0.438], ["Si", 0.1667, 0.6667, 0.3999], ["Si", 0.3333, 0.0, 0.3999], ["Si", 0.1667, 0.1667, 0.3999], ["Si", 0.3333, 0.5, 0.3999], ["Si", 0.5, 0.8333, 0.3999], ["Si", 0.5, 0.3333, 0.3999], ["Si", 0.6667, 0.6667, 0.3999], ["Si", 0.8333, 0.0, 0.3999], ["Si", 0.6667, 0.1667, 0.3999], ["Si", 0.8333, 0.5, 0.3999], ["Si", 0.0, 0.8333, 0.3999], ["Si", 0.0, 0.3333, 0.3999], ["C", 1.0, 0.5, 0.3874], ["C", 0.1667, 0.8333, 0.3874], ["C", 0.0, 0.0, 0.3874], ["C", 0.1667, 0.3333, 0.3874], ["C", 0.3333, 0.6667, 0.3874], ["C", 0.3333, 0.1667, 0.3874], ["C", 0.5, 0.5, 0.3874], ["C", 0.6667, 0.8333, 0.3874], ["C", 0.5, 1.0, 0.3874], ["C", 0.6667, 0.3333, 0.3874], ["C", 0.8333, 0.6667, 0.3874], ["C", 0.8333, 0.1667, 0.3874], ["Si", 1.0, 0.5, 0.3492], ["Si", 0.1667, 0.8333, 0.3492], ["Si", 0.0, 0.0, 0.3492], ["Si", 0.1667, 0.3333, 0.3492], ["Si", 0.3333, 0.6667, 0.3492], ["Si", 0.3333, 0.1667, 0.3492], ["Si", 0.5, 0.5, 0.3492], ["Si", 0.6667, 0.8333, 0.3492], ["Si", 0.5, 1.0, 0.3492], ["Si", 0.6667, 0.3333, 0.3492], ["Si", 0.8333, 0.6667, 0.3492], ["Si", 0.8333, 0.1667, 0.3492], ["C", 0.1667, 0.6667, 0.3365], ["C", 0.3333, 0.0, 0.3365], ["C", 0.1667, 0.1667, 0.3365], ["C", 0.3333, 0.5, 0.3365], ["C", 0.5, 0.8333, 0.3365], ["C", 0.5, 0.3333, 0.3365], ["C", 0.6667, 0.6667, 0.3365], ["C", 0.8333, 0.0, 0.3365], ["C", 0.6667, 0.1667, 0.3365], ["C", 0.8333, 0.5, 0.3365], ["C", 0.0, 0.8333, 0.3365], ["C", 0.0, 0.3333, 0.3365], ["H", 0.1667, 0.6667, 0.315], ["H", 0.3333, 0.0, 0.315], ["H", 0.1667, 0.1667, 0.315], ["H", 0.3333, 0.5, 0.315], ["H", 0.5, 0.8333, 0.315], ["H", 0.5, 0.3333, 0.315], ["H", 0.6667, 0.6667, 0.315], ["H", 0.8333, 0.0, 0.315], ["H", 0.6667, 0.1667, 0.315], ["H", 0.8333, 0.5, 0.315], ["H", 0.0, 0.8333, 0.315], ["H", 0.0, 0.3333, 0.315], ["Si", 0.0086, 0.5043, 0.0001], ["Si", 0.1713, 0.834, 0.998], ["Si", 0.9961, 0.0045, 0.9989], ["Si", 0.1674, 0.3332, 0.0103], ["Si", 0.3332, 0.6623, 0.9992], ["Si", 0.334, 0.1664, 0.9968], ["Si", 0.4997, 0.4954, 0.9989], ["Si", 0.6659, 0.8352, 0.9985], ["Si", 0.5013, 0.0037, 0.999], ["Si", 0.6692, 0.3358, 0.0001], ["Si", 0.8375, 0.6714, 0.9988], ["Si", 0.8331, 0.17, 0.9995], ["C", 0.1707, 0.6684, 0.0128], ["C", 0.3336, 0.0022, 0.0118], ["C", 0.1676, 0.1656, 0.0126], ["C", 0.3361, 0.4995, 0.0139], ["C", 0.499, 0.8327, 0.0118], ["C", 0.4996, 0.3311, 0.0122], ["C", 0.6668, 0.6668, 0.0113], ["C", 0.8308, 0.0018, 0.0125], ["C", 0.6684, 0.1694, 0.0128], ["C", 0.8389, 0.5041, 0.0121], ["C", 0.0028, 0.8382, 0.0113], ["C", 0.0004, 0.3348, 0.0135], ["Si", 0.1677, 0.6681, 0.0504], ["Si", 0.3337, 0.0006, 0.0498], ["Si", 0.1672, 0.1648, 0.0514], ["Si", 0.3353, 0.5014, 0.0519], ["Si", 0.4997, 0.8336, 0.05], ["Si", 0.5, 0.3323, 0.0501], ["Si", 0.6671, 0.6667, 0.0499], ["Si", 0.8319, 0.9994, 0.0503], ["Si", 0.6662, 0.1665, 0.0505], ["Si", 0.8344, 0.5014, 0.0503], ["Si", 0.0003, 0.8339, 0.0498], ["Si", 0.9986, 0.3336, 0.0519], ["C", 0.1667, 0.5, 0.0633], ["C", 0.3333, 0.8333, 0.0633], ["C", 0.1667, 1.0, 0.0633], ["C", 0.3333, 0.3333, 0.0633], ["C", 0.5, 0.6667, 0.0633], ["C", 0.5, 0.1667, 0.0633], ["C", 0.6667, 0.5, 0.0633], ["C", 0.8333, 0.8333, 0.0633], ["C", 0.6667, 1.0, 0.0633], ["C", 0.8333, 0.3333, 0.0633], ["C", 0.0, 0.6667, 0.0633], ["C", 0.0, 0.1667, 0.0633], ["Si", 0.1667, 0.5, 0.1015], ["Si", 0.3333, 0.8333, 0.1015], ["Si", 0.1667, 1.0, 0.1015], ["Si", 0.3333, 0.3333, 0.1015], ["Si", 0.5, 0.6667, 0.1015], ["Si", 0.5, 0.1667, 0.1015], ["Si", 0.6667, 0.5, 0.1015], ["Si", 0.8333, 0.8333, 0.1015], ["Si", 0.6667, 1.0, 0.1015], ["Si", 0.8333, 0.3333, 0.1015], ["Si", 0.0, 0.6667, 0.1015], ["Si", 0.0, 0.1667, 0.1015], ["C", 0.1667, 0.6667, 0.1142], ["C", 0.3333, 0.0, 0.1142], ["C", 0.1667, 0.1667, 0.1142], ["C", 0.3333, 0.5, 0.1142], ["C", 0.5, 0.8333, 0.1142], ["C", 0.5, 0.3333, 0.1142], ["C", 0.6667, 0.6667, 0.1142], ["C", 0.8333, 0.0, 0.1142], ["C", 0.6667, 0.1667, 0.1142], ["C", 0.8333, 0.5, 0.1142], ["C", 0.0, 0.8333, 0.1142], ["C", 0.0, 0.3333, 0.1142], ["Si", 0.1667, 0.6667, 0.1522], ["Si", 0.3333, 0.0, 0.1522], ["Si", 0.1667, 0.1667, 0.1522], ["Si", 0.3333, 0.5, 0.1522], ["Si", 0.5, 0.8333, 0.1522], ["Si", 0.5, 0.3333, 0.1522], ["Si", 0.6667, 0.6667, 0.1522], ["Si", 0.8333, 0.0, 0.1522], ["Si", 0.6667, 0.1667, 0.1522], ["Si", 0.8333, 0.5, 0.1522], ["Si", 0.0, 0.8333, 0.1522], ["Si", 0.0, 0.3333, 0.1522], ["C", 1.0, 0.5, 0.1648], ["C", 0.1667, 0.8333, 0.1648], ["C", 0.0, 0.0, 0.1648], ["C", 0.1667, 0.3333, 0.1648], ["C", 0.3333, 0.6667, 0.1648], ["C", 0.3333, 0.1667, 0.1648], ["C", 0.5, 0.5, 0.1648], ["C", 0.6667, 0.8333, 0.1648], ["C", 0.5, 1.0, 0.1648], ["C", 0.6667, 0.3333, 0.1648], ["C", 0.8333, 0.6667, 0.1648], ["C", 0.8333, 0.1667, 0.1648], ["Si", 1.0, 0.5, 0.2029], ["Si", 0.1667, 0.8333, 0.2029], ["Si", 0.0, 0.0, 0.2029], ["Si", 0.1667, 0.3333, 0.2029], ["Si", 0.3333, 0.6667, 0.2029], ["Si", 0.3333, 0.1667, 0.2029], ["Si", 0.5, 0.5, 0.2029], ["Si", 0.6667, 0.8333, 0.2029], ["Si", 0.5, 1.0, 0.2029], ["Si", 0.6667, 0.3333, 0.2029], ["Si", 0.8333, 0.6667, 0.2029], ["Si", 0.8333, 0.1667, 0.2029], ["C", 0.1667, 0.6667, 0.2156], ["C", 0.3333, 0.0, 0.2156], ["C", 0.1667, 0.1667, 0.2156], ["C", 0.3333, 0.5, 0.2156], ["C", 0.5, 0.8333, 0.2156], ["C", 0.5, 0.3333, 0.2156], ["C", 0.6667, 0.6667, 0.2156], ["C", 0.8333, 0.0, 0.2156], ["C", 0.6667, 0.1667, 0.2156], ["C", 0.8333, 0.5, 0.2156], ["C", 0.0, 0.8333, 0.2156], ["C", 0.0, 0.3333, 0.2156], ["H", 0.1667, 0.6667, 0.2372], ["H", 0.3333, 0.0, 0.2372], ["H", 0.1667, 0.1667, 0.2372], ["H", 0.3333, 0.5, 0.2372], ["H", 0.5, 0.8333, 0.2372], ["H", 0.5, 0.3333, 0.2372], ["H", 0.6667, 0.6667, 0.2372], ["H", 0.8333, 0.0, 0.2372], ["H", 0.6667, 0.1667, 0.2372], ["H", 0.8333, 0.5, 0.2372], ["H", 0.0, 0.8333, 0.2372], ["H", 0.0, 0.3333, 0.2372], ["Ba", 0.0802, 0.9081, 0.623], ["O", 0.8721, 0.6388, 0.7066], ["O", 0.6424, 0.3086, 0.5847], ["O", 0.1951, 0.826, 0.5867], ["In", 0.8623, 0.5025, 0.9482], ["O", 0.0392, 0.7509, 0.7689], ["In", 0.3811, 0.1993, 0.6617], ["In", 0.2223, 0.7764, 0.7501], ["O", 0.6763, 0.3472, 0.9675], ["O", 0.0042, 0.5033, 0.5872], ["O", 0.9415, 0.0445, 0.9102], ["O", 0.4775, 0.2717, 0.788], ["In", 0.4901, 0.5737, 0.8668], ["O", 0.5398, 0.7694, 0.7036], ["Ba", 0.3081, 0.2184, 0.866], ["O", 0.3771, 0.9934, 0.7566], ["Ba", 0.039, 0.9434, 0.7138], ["O", 0.1924, 0.0859, 0.8158], ["O", 0.379, 0.4448, 0.8998], ["O", 0.1895, 0.7488, 0.7086], ["Ba", 0.5051, 0.7605, 0.81], ["O", 0.177, 0.8241, 0.9657], ["O", 0.7868, 0.4204, 0.8047], ["Ba", 0.7461, 0.9661, 0.8747], ["O", 0.9984, 0.6517, 0.8569], ["O", 0.4094, 0.4764, 0.8281], ["Ba", 0.3823, 0.8164, 0.935], ["O", 0.6656, 0.0408, 0.6561], ["O", 0.6625, 0.8693, 0.5852], ["Ba", 0.6228, 0.9707, 0.7471], ["O", 0.1903, 0.1928, 0.6391], ["Ba", 0.6391, 0.5622, 0.6843], ["O", 0.8341, 0.1036, 0.7059], ["In", 0.3934, 0.5893, 0.7306], ["O", 0.3664, 0.7039, 0.7612], ["O", 0.8064, 0.1757, 0.5839], ["Ba", 0.3689, 0.8355, 0.6702], ["O", 0.352, 0.6797, 0.5851], ["Ba", 0.6374, 0.6411, 0.9313], ["O", 0.069, 0.6777, 0.6446], ["In", 0.7467, 0.2192, 0.684], ["O", 0.7058, 0.6561, 0.7964], ["In", 0.3479, 0.0476, 0.7973], ["In", 0.7257, 0.9201, 0.6807], ["Ba", 0.7792, 0.5406, 0.7556], ["O", 0.7123, 0.7052, 0.8779], ["O", 0.8475, 0.1941, 0.9673], ["In", 0.0116, 0.6024, 0.6844], ["O", 0.3572, 0.0212, 0.6422], ["O", 0.0137, 0.0859, 0.7535], ["Ba", 0.9383, 0.9138, 0.7951], ["O", 0.5894, 0.2744, 0.6869], ["O", 0.8082, 0.8209, 0.6587], ["Ba", 0.2477, 0.3192, 0.7895], ["O", 0.3204, 0.863, 0.8151], ["O", 0.5067, 0.0134, 0.9668], ["O", 0.327, 0.6296, 0.9675], ["O", 0.0223, 0.496, 0.9674], ["Ba", 0.0926, 0.9388, 0.9314], ["Ba", 0.513, 0.0464, 0.6029], ["Ba", 0.5622, 0.6827, 0.619], ["O", 0.0221, 0.3502, 0.7852], ["In", 0.8064, 0.0294, 0.9417], ["O", 0.9398, 0.3904, 0.6715], ["O", 0.6377, 0.0007, 0.9148], ["O", 0.2582, 0.1604, 0.6963], ["O", 0.4892, 0.4026, 0.6412], ["Ba", 0.4495, 0.2318, 0.7321], ["O", 0.493, 0.4882, 0.5849], ["Ba", 0.9271, 0.1314, 0.6187], ["Ba", 0.2283, 0.3576, 0.9441], ["O", 0.5964, 0.4133, 0.8566], ["O", 0.7808, 0.2555, 0.7482], ["Ba", 0.2695, 0.8287, 0.8651], ["O", 0.3328, 0.1508, 0.5849], ["In", 0.7957, 0.243, 0.792], ["O", 0.311, 0.033, 0.896], ["O", 0.7193, 0.0253, 0.7971], ["Ba", 0.1817, 0.371, 0.6732], ["Ba", 0.7926, 0.4771, 0.6193], ["O", 0.4787, 0.4809, 0.9669], ["O", 0.1816, 0.4161, 0.7249], ["Ba", 0.5402, 0.1912, 0.9276], ["In", 0.3315, 0.3152, 0.6077], ["O", 0.8434, 0.6728, 0.9654], ["O", 0.3168, 0.1674, 0.9644], ["In", 0.6029, 0.4509, 0.8148], ["O", 0.9974, 0.0074, 0.5852], ["O", 0.4644, 0.7545, 0.8616], ["O", 0.8319, 0.6719, 0.5879], ["In", 0.7979, 0.5658, 0.8727], ["In", 0.1817, 0.633, 0.6118], ["O", 0.9932, 0.0296, 0.9669], ["O", 0.7693, 0.4862, 0.9123], ["O", 0.6696, 0.8413, 0.9655], ["O", 0.5238, 0.5014, 0.7322], ["In", 0.9864, 0.2623, 0.7433], ["Ba", 0.0578, 0.5958, 0.8105], ["O", 0.3028, 0.6065, 0.6424], ["O", 0.1672, 0.333, 0.5865]]}, "structure_after_r2scan": {"lattice_angstrom": [[9.228, 5.328, 0.0], [-9.228, 5.328, 0.0], [0.0, 0.0, 49.632]], "sites_fractional": [["Si", 0.9977, 0.4978, 0.5535], ["Si", 0.168, 0.8274, 0.5538], ["Si", 0.9995, 0.0016, 0.5526], ["Si", 0.1644, 0.3331, 0.5532], ["Si", 0.334, 0.6657, 0.5524], ["Si", 0.3313, 0.1654, 0.5519], ["Si", 0.4984, 0.4987, 0.5521], ["Si", 0.6706, 0.8421, 0.5535], ["Si", 0.4994, 0.9984, 0.5412], ["Si", 0.6596, 0.3304, 0.5524], ["Si", 0.8327, 0.6692, 0.5551], ["Si", 0.8299, 0.1678, 0.552], ["C", 0.1658, 0.6633, 0.54], ["C", 0.3305, 0.9973, 0.5393], ["C", 0.1664, 0.1674, 0.5396], ["C", 0.3322, 0.4995, 0.5397], ["C", 0.4999, 0.8314, 0.5387], ["C", 0.4969, 0.3323, 0.539], ["C", 0.6664, 0.6698, 0.5411], ["C", 0.834, 0.0028, 0.5393], ["C", 0.6647, 0.1675, 0.5379], ["C", 0.8307, 0.4993, 0.5412], ["C", 0.0022, 0.833, 0.5411], ["C", 0.9985, 0.3335, 0.54], ["Si", 0.1654, 0.665, 0.5019], ["Si", 0.3312, 0.9994, 0.5004], ["Si", 0.1666, 0.1676, 0.5018], ["Si", 0.3324, 0.4993, 0.5018], ["Si", 0.5002, 0.8315, 0.5003], ["Si", 0.4994, 0.3339, 0.5014], ["Si", 0.6675, 0.6676, 0.5025], ["Si", 0.8341, 0.0004, 0.5017], ["Si", 0.6677, 0.1681, 0.5], ["Si", 0.8328, 0.5005, 0.5025], ["Si", 0.9999, 0.8324, 0.5025], ["Si", 0.0004, 0.3334, 0.5019], ["C", 0.1667, 0.5, 0.4888], ["C", 0.3333, 0.8333, 0.4888], ["C", 0.1667, 1.0, 0.4888], ["C", 0.3333, 0.3333, 0.4888], ["C", 0.5, 0.6667, 0.4888], ["C", 0.5, 0.1667, 0.4888], ["C", 0.6667, 0.5, 0.4888], ["C", 0.8333, 0.8333, 0.4888], ["C", 0.6667, 1.0, 0.4888], ["C", 0.8333, 0.3333, 0.4888], ["C", 0.0, 0.6667, 0.4888], ["C", 0.0, 0.1667, 0.4888], ["Si", 0.1667, 0.5, 0.4507], ["Si", 0.3333, 0.8333, 0.4507], ["Si", 0.1667, 1.0, 0.4507], ["Si", 0.3333, 0.3333, 0.4507], ["Si", 0.5, 0.6667, 0.4507], ["Si", 0.5, 0.1667, 0.4507], ["Si", 0.6667, 0.5, 0.4507], ["Si", 0.8333, 0.8333, 0.4507], ["Si", 0.6667, 1.0, 0.4507], ["Si", 0.8333, 0.3333, 0.4507], ["Si", 0.0, 0.6667, 0.4507], ["Si", 0.0, 0.1667, 0.4507], ["C", 0.1667, 0.6667, 0.438], ["C", 0.3333, 0.0, 0.438], ["C", 0.1667, 0.1667, 0.438], ["C", 0.3333, 0.5, 0.438], ["C", 0.5, 0.8333, 0.438], ["C", 0.5, 0.3333, 0.438], ["C", 0.6667, 0.6667, 0.438], ["C", 0.8333, 0.0, 0.438], ["C", 0.6667, 0.1667, 0.438], ["C", 0.8333, 0.5, 0.438], ["C", 0.0, 0.8333, 0.438], ["C", 0.0, 0.3333, 0.438], ["Si", 0.1667, 0.6667, 0.3999], ["Si", 0.3333, 0.0, 0.3999], ["Si", 0.1667, 0.1667, 0.3999], ["Si", 0.3333, 0.5, 0.3999], ["Si", 0.5, 0.8333, 0.3999], ["Si", 0.5, 0.3333, 0.3999], ["Si", 0.6667, 0.6667, 0.3999], ["Si", 0.8333, 0.0, 0.3999], ["Si", 0.6667, 0.1667, 0.3999], ["Si", 0.8333, 0.5, 0.3999], ["Si", 0.0, 0.8333, 0.3999], ["Si", 0.0, 0.3333, 0.3999], ["C", 1.0, 0.5, 0.3874], ["C", 0.1667, 0.8333, 0.3874], ["C", 0.0, 0.0, 0.3874], ["C", 0.1667, 0.3333, 0.3874], ["C", 0.3333, 0.6667, 0.3874], ["C", 0.3333, 0.1667, 0.3874], ["C", 0.5, 0.5, 0.3874], ["C", 0.6667, 0.8333, 0.3874], ["C", 0.5, 1.0, 0.3874], ["C", 0.6667, 0.3333, 0.3874], ["C", 0.8333, 0.6667, 0.3874], ["C", 0.8333, 0.1667, 0.3874], ["Si", 1.0, 0.5, 0.3492], ["Si", 0.1667, 0.8333, 0.3492], ["Si", 0.0, 0.0, 0.3492], ["Si", 0.1667, 0.3333, 0.3492], ["Si", 0.3333, 0.6667, 0.3492], ["Si", 0.3333, 0.1667, 0.3492], ["Si", 0.5, 0.5, 0.3492], ["Si", 0.6667, 0.8333, 0.3492], ["Si", 0.5, 1.0, 0.3492], ["Si", 0.6667, 0.3333, 0.3492], ["Si", 0.8333, 0.6667, 0.3492], ["Si", 0.8333, 0.1667, 0.3492], ["C", 0.1667, 0.6667, 0.3365], ["C", 0.3333, 0.0, 0.3365], ["C", 0.1667, 0.1667, 0.3365], ["C", 0.3333, 0.5, 0.3365], ["C", 0.5, 0.8333, 0.3365], ["C", 0.5, 0.3333, 0.3365], ["C", 0.6667, 0.6667, 0.3365], ["C", 0.8333, 0.0, 0.3365], ["C", 0.6667, 0.1667, 0.3365], ["C", 0.8333, 0.5, 0.3365], ["C", 0.0, 0.8333, 0.3365], ["C", 0.0, 0.3333, 0.3365], ["H", 0.1667, 0.6667, 0.315], ["H", 0.3333, 0.0, 0.315], ["H", 0.1667, 0.1667, 0.315], ["H", 0.3333, 0.5, 0.315], ["H", 0.5, 0.8333, 0.315], ["H", 0.5, 0.3333, 0.315], ["H", 0.6667, 0.6667, 0.315], ["H", 0.8333, 0.0, 0.315], ["H", 0.6667, 0.1667, 0.315], ["H", 0.8333, 0.5, 0.315], ["H", 0.0, 0.8333, 0.315], ["H", 0.0, 0.3333, 0.315], ["Si", 0.0086, 0.5026, 0.0004], ["Si", 0.1714, 0.832, 0.9983], ["Si", 0.9961, 0.0025, 0.9994], ["Si", 0.1667, 0.3322, 0.01], ["Si", 0.3325, 0.6609, 0.9996], ["Si", 0.3337, 0.1647, 0.9972], ["Si", 0.4984, 0.4934, 0.9993], ["Si", 0.6659, 0.8342, 0.9986], ["Si", 0.5013, 0.0026, 0.9993], ["Si", 0.6681, 0.3345, 0.0003], ["Si", 0.8371, 0.6701, 0.999], ["Si", 0.8327, 0.1688, 0.9997], ["C", 0.1702, 0.6671, 0.013], ["C", 0.3336, 0.0007, 0.0119], ["C", 0.1673, 0.1649, 0.0125], ["C", 0.3355, 0.4983, 0.014], ["C", 0.4991, 0.832, 0.0117], ["C", 0.4992, 0.3299, 0.0123], ["C", 0.6665, 0.6657, 0.0111], ["C", 0.8308, 0.0006, 0.0125], ["C", 0.6681, 0.1684, 0.0128], ["C", 0.8383, 0.5026, 0.0121], ["C", 0.003, 0.8367, 0.0113], ["C", 0.9998, 0.3332, 0.0137], ["Si", 0.1675, 0.6678, 0.0506], ["Si", 0.3337, 0.0004, 0.0499], ["Si", 0.1671, 0.1651, 0.0514], ["Si", 0.3347, 0.5008, 0.0519], ["Si", 0.4996, 0.8334, 0.05], ["Si", 0.4999, 0.3319, 0.0502], ["Si", 0.6669, 0.6665, 0.0498], ["Si", 0.8317, 0.9992, 0.0504], ["Si", 0.6662, 0.1663, 0.0505], ["Si", 0.8344, 0.5012, 0.0503], ["Si", 0.0003, 0.8337, 0.0498], ["Si", 0.9987, 0.3333, 0.052], ["C", 0.1667, 0.5, 0.0633], ["C", 0.3333, 0.8333, 0.0633], ["C", 0.1667, 1.0, 0.0633], ["C", 0.3333, 0.3333, 0.0633], ["C", 0.5, 0.6667, 0.0633], ["C", 0.5, 0.1667, 0.0633], ["C", 0.6667, 0.5, 0.0633], ["C", 0.8333, 0.8333, 0.0633], ["C", 0.6667, 1.0, 0.0633], ["C", 0.8333, 0.3333, 0.0633], ["C", 0.0, 0.6667, 0.0633], ["C", 0.0, 0.1667, 0.0633], ["Si", 0.1667, 0.5, 0.1015], ["Si", 0.3333, 0.8333, 0.1015], ["Si", 0.1667, 1.0, 0.1015], ["Si", 0.3333, 0.3333, 0.1015], ["Si", 0.5, 0.6667, 0.1015], ["Si", 0.5, 0.1667, 0.1015], ["Si", 0.6667, 0.5, 0.1015], ["Si", 0.8333, 0.8333, 0.1015], ["Si", 0.6667, 1.0, 0.1015], ["Si", 0.8333, 0.3333, 0.1015], ["Si", 0.0, 0.6667, 0.1015], ["Si", 0.0, 0.1667, 0.1015], ["C", 0.1667, 0.6667, 0.1142], ["C", 0.3333, 0.0, 0.1142], ["C", 0.1667, 0.1667, 0.1142], ["C", 0.3333, 0.5, 0.1142], ["C", 0.5, 0.8333, 0.1142], ["C", 0.5, 0.3333, 0.1142], ["C", 0.6667, 0.6667, 0.1142], ["C", 0.8333, 0.0, 0.1142], ["C", 0.6667, 0.1667, 0.1142], ["C", 0.8333, 0.5, 0.1142], ["C", 0.0, 0.8333, 0.1142], ["C", 0.0, 0.3333, 0.1142], ["Si", 0.1667, 0.6667, 0.1522], ["Si", 0.3333, 0.0, 0.1522], ["Si", 0.1667, 0.1667, 0.1522], ["Si", 0.3333, 0.5, 0.1522], ["Si", 0.5, 0.8333, 0.1522], ["Si", 0.5, 0.3333, 0.1522], ["Si", 0.6667, 0.6667, 0.1522], ["Si", 0.8333, 0.0, 0.1522], ["Si", 0.6667, 0.1667, 0.1522], ["Si", 0.8333, 0.5, 0.1522], ["Si", 0.0, 0.8333, 0.1522], ["Si", 0.0, 0.3333, 0.1522], ["C", 1.0, 0.5, 0.1648], ["C", 0.1667, 0.8333, 0.1648], ["C", 0.0, 0.0, 0.1648], ["C", 0.1667, 0.3333, 0.1648], ["C", 0.3333, 0.6667, 0.1648], ["C", 0.3333, 0.1667, 0.1648], ["C", 0.5, 0.5, 0.1648], ["C", 0.6667, 0.8333, 0.1648], ["C", 0.5, 1.0, 0.1648], ["C", 0.6667, 0.3333, 0.1648], ["C", 0.8333, 0.6667, 0.1648], ["C", 0.8333, 0.1667, 0.1648], ["Si", 1.0, 0.5, 0.2029], ["Si", 0.1667, 0.8333, 0.2029], ["Si", 0.0, 0.0, 0.2029], ["Si", 0.1667, 0.3333, 0.2029], ["Si", 0.3333, 0.6667, 0.2029], ["Si", 0.3333, 0.1667, 0.2029], ["Si", 0.5, 0.5, 0.2029], ["Si", 0.6667, 0.8333, 0.2029], ["Si", 0.5, 1.0, 0.2029], ["Si", 0.6667, 0.3333, 0.2029], ["Si", 0.8333, 0.6667, 0.2029], ["Si", 0.8333, 0.1667, 0.2029], ["C", 0.1667, 0.6667, 0.2156], ["C", 0.3333, 0.0, 0.2156], ["C", 0.1667, 0.1667, 0.2156], ["C", 0.3333, 0.5, 0.2156], ["C", 0.5, 0.8333, 0.2156], ["C", 0.5, 0.3333, 0.2156], ["C", 0.6667, 0.6667, 0.2156], ["C", 0.8333, 0.0, 0.2156], ["C", 0.6667, 0.1667, 0.2156], ["C", 0.8333, 0.5, 0.2156], ["C", 0.0, 0.8333, 0.2156], ["C", 0.0, 0.3333, 0.2156], ["H", 0.1667, 0.6667, 0.2372], ["H", 0.3333, 0.0, 0.2372], ["H", 0.1667, 0.1667, 0.2372], ["H", 0.3333, 0.5, 0.2372], ["H", 0.5, 0.8333, 0.2372], ["H", 0.5, 0.3333, 0.2372], ["H", 0.6667, 0.6667, 0.2372], ["H", 0.8333, 0.0, 0.2372], ["H", 0.6667, 0.1667, 0.2372], ["H", 0.8333, 0.5, 0.2372], ["H", 0.0, 0.8333, 0.2372], ["H", 0.0, 0.3333, 0.2372], ["Ba", 0.0764, 0.9054, 0.6212], ["O", 0.8417, 0.6101, 0.7058], ["O", 0.6381, 0.3047, 0.5845], ["O", 0.1947, 0.8252, 0.5865], ["In", 0.8631, 0.5009, 0.9492], ["O", 0.0104, 0.7284, 0.769], ["In", 0.3618, 0.1913, 0.6614], ["In", 0.1937, 0.7702, 0.7489], ["O", 0.6744, 0.3471, 0.9676], ["O", 0.9997, 0.5012, 0.5869], ["O", 0.9684, 0.0719, 0.9106], ["O", 0.4621, 0.2623, 0.79], ["In", 0.4994, 0.5768, 0.8675], ["O", 0.5157, 0.7686, 0.7045], ["Ba", 0.3015, 0.2187, 0.8692], ["O", 0.3395, 0.9879, 0.7571], ["Ba", 0.0039, 0.9191, 0.7081], ["O", 0.1658, 0.0709, 0.816], ["O", 0.3799, 0.4477, 0.8999], ["O", 0.1601, 0.7565, 0.7075], ["Ba", 0.4989, 0.7539, 0.8087], ["O", 0.1791, 0.8214, 0.9659], ["O", 0.7746, 0.4063, 0.8064], ["Ba", 0.7652, 0.9687, 0.8752], ["O", 0.0033, 0.6432, 0.8588], ["O", 0.406, 0.4742, 0.8295], ["Ba", 0.3908, 0.8143, 0.9363], ["O", 0.6448, 0.0364, 0.6563], ["O", 0.6647, 0.8669, 0.5856], ["Ba", 0.5843, 0.9852, 0.746], ["O", 0.1814, 0.1915, 0.6371], ["Ba", 0.6118, 0.5506, 0.6851], ["O", 0.8026, 0.0993, 0.7074], ["In", 0.37, 0.5884, 0.7305], ["O", 0.3423, 0.7046, 0.7605], ["O", 0.8041, 0.1751, 0.5837], ["Ba", 0.3479, 0.829, 0.6698], ["O", 0.3527, 0.6804, 0.5851], ["Ba", 0.6344, 0.6352, 0.9329], ["O", 0.0627, 0.6746, 0.6447], ["In", 0.7172, 0.2145, 0.6845], ["O", 0.6939, 0.6446, 0.7961], ["In", 0.3273, 0.0397, 0.7986], ["In", 0.7005, 0.9184, 0.6819], ["Ba", 0.7508, 0.5096, 0.7549], ["O", 0.722, 0.7067, 0.8799], ["O", 0.847, 0.192, 0.9673], ["In", 0.9912, 0.5929, 0.6834], ["O", 0.3467, 0.0178, 0.6416], ["O", 0.0361, 0.1003, 0.7502], ["Ba", 0.9216, 0.9056, 0.7907], ["O", 0.545, 0.2434, 0.6923], ["O", 0.8044, 0.8236, 0.666], ["Ba", 0.2338, 0.313, 0.7938], ["O", 0.3145, 0.8615, 0.8161], ["O", 0.5073, 0.0125, 0.967], ["O", 0.3268, 0.6275, 0.9678], ["O", 0.0236, 0.4931, 0.9676], ["Ba", 0.1036, 0.9423, 0.9326], ["Ba", 0.5071, 0.0448, 0.6025], ["Ba", 0.5535, 0.679, 0.6183], ["O", 0.0173, 0.3439, 0.7857], ["In", 0.8186, 0.0293, 0.9422], ["O", 0.9075, 0.3803, 0.6698], ["O", 0.6494, 0.9909, 0.9148], ["O", 0.217, 0.1507, 0.6925], ["O", 0.4838, 0.3945, 0.6416], ["Ba", 0.3663, 0.2171, 0.7335], ["O", 0.4919, 0.487, 0.5851], ["Ba", 0.9121, 0.1164, 0.6175], ["Ba", 0.2231, 0.3521, 0.9453], ["O", 0.5984, 0.4178, 0.8577], ["O", 0.7818, 0.2615, 0.7493], ["Ba", 0.2795, 0.8253, 0.8664], ["O", 0.3296, 0.1474, 0.5846], ["In", 0.7929, 0.237, 0.7921], ["O", 0.3185, 0.0337, 0.8957], ["O", 0.7108, 0.017, 0.7935], ["Ba", 0.1557, 0.3631, 0.6702], ["Ba", 0.7877, 0.4747, 0.618], ["O", 0.4746, 0.4757, 0.9672], ["O", 0.1572, 0.4274, 0.7214], ["Ba", 0.5483, 0.1865, 0.9286], ["In", 0.3264, 0.3119, 0.6066], ["O", 0.8441, 0.6718, 0.9655], ["O", 0.3156, 0.1632, 0.9646], ["In", 0.5949, 0.4439, 0.8159], ["O", 0.9959, 0.0073, 0.5849], ["O", 0.4828, 0.7608, 0.8598], ["O", 0.833, 0.6738, 0.5879], ["In", 0.8025, 0.5639, 0.8743], ["In", 0.1776, 0.6324, 0.6104], ["O", 0.9936, 0.0252, 0.9671], ["O", 0.771, 0.4754, 0.9127], ["O", 0.6703, 0.8404, 0.9654], ["O", 0.4948, 0.4945, 0.7328], ["In", 0.9791, 0.2582, 0.7425], ["Ba", 0.0456, 0.5949, 0.811], ["O", 0.2949, 0.6043, 0.6418], ["O", 0.1637, 0.3339, 0.5862]]}, "definitions": "The barrier for holes is the channel's valence edge less the insulator's, and that for electrons is the insulator's conduction edge less the channel's. By our own rule, the glass's valence edge passes over one filled level for every 20 anions, which in oxides usually puts it 0.2 to 0.7 eV under the highest, and with nitrogen can put it further. Its conduction edge passes over up to as many empty levels that are spread over fewer than ten atoms.", "run_times": ["r²SCAN and HSE06 on the channel's crystal (8 atoms): 8 s on 16 vCPUs (Intel Xeon).", "melt, quench and vibrations of the glass with PET-MAD, 6 runs (99 atoms): 694 to 1,998 s each on 4 vCPUs (AMD EPYC, Intel Xeon).", "r²SCAN relaxation of the glass in the DFT code, 6 runs (99 atoms): 405 to 1,136 s each on 16 vCPUs (Intel Xeon).", "levels of the glass in the DFT code, once with HSE06 and twice with dielectric-dependent PBE0, 6 runs (99 atoms): 442 to 890 s each on 16 vCPUs (Intel Xeon).", "melt and quench of the insulator on the channel with PET-MAD, 10 runs (268 atoms): 1,232 to 2,537 s each on 16 vCPUs (AMD EPYC).", "r²SCAN relaxation of the stack in the DFT code, 10 runs (364 atoms): 293 to 583 s each on 16 vCPUs (Intel Xeon)."]}